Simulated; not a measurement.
{"formula": "RbBrCl6", "space_group": "C2/m", "property": "relaxed structure and formation energy", "method": {"name": "r²SCAN+rVV10", "program": "dft"}, "notes": ["A learned potential took the relaxation's first steps, and DFT finished it. No distortion of lower symmetry was looked for, except any that an order of spins or orbitals brings, so the crystal may be unstable against one.", "The hull is built from a list of measured and predicted phases of these elements, in the same method. Most of those were relaxed by a learned potential and then loosely by DFT, which in a few left the potential's cell as it was.", "A label such as Cl1 counts that element's sites, in the structure's order.", "The formation energy is relative to bcc Rb, solid Br₂ and Cl₂ molecules.", "Our list of phases has no other structure of this formula, so none was compared.", "The gap of a halide in r²SCAN+rVV10 is typically 25 to 35% too narrow, by our tests."], "values": {"formation_energy_eV_per_atom": -0.702, "energy_above_hull_meV_per_atom": 40, "cohesive_energy_eV_per_atom": 1.97, "band_gap_eV": 2.12, "gap_is_direct": true, "least_direct_gap_eV": 2.12, "density_g_per_cm3": 2.55, "volume_Å3_per_atom": 30.76, "magnetic_order": "none", "dimensions_of_bonding": 3, "is_polar": false, "nearest_neighbours_Å": {"Cl–Cl": 2.04, "Br–Cl": 2.4, "Rb–Cl": 3.28}, "neighbours": {"Rb": "12 Cl (8 at 3.28 to 3.35 and 4 at 3.83 Å)", "Br": "2 Cl at 2.40 Å (180° apart)", "Cl1": "1 Br at 2.40 Å and 2 Rb at 3.28 and 3.35 Å", "Cl2": "1 Cl at 2.04 Å and 2 Rb at 3.33 and 3.83 Å"}, "shortest_distances_of_other_pairs_Å": {"Rb–Br": 4.22}, "lowest_mixture_of_other_formulas": [{"formula": "Cl2", "space_group": "Cmce", "share_of_atoms": 0.5, "formation_energy_eV_per_atom": -0.207, "structure_is_from": "the Materials Project"}, {"formula": "RbBrCl2", "space_group": "Pa-3", "share_of_atoms": 0.5, "formation_energy_eV_per_atom": -1.278, "structure_is_from": "our own calculations"}], "energy_above_that_mixture_meV_per_atom": 40}, "structure": {"cell": {"a": 7.978, "b": 11.219, "c": 5.718, "beta": 105.96}, "sites": [["Rb", "2a", 0, 0, 0], ["Br", "2d", 0, 0.5, 0.5], ["Cl", "4i", 0.2189, 0, 0.5764], ["Cl", "8j", 0.1767, 0.3019, 0.8638]], "relaxed_in": "r²SCAN+rVV10", "before_relaxation": {"source": "a calculated one from the Alexandria database", "space_group": "C2/m", "cell": {"a": 8.237, "b": 12.626, "c": 5.847, "beta": 107.8}, "sites": [["Rb", "2a", 0, 0, 0], ["Br", "2d", 0, 0.5, 0.5], ["Cl", "4i", 0.2254, 0, 0.5709], ["Cl", "8j", 0.1858, 0.3018, 0.8715]]}}, "notes_on_the_results": {"notes": ["No moments survive from a start with parallel spins.", "The band gap is direct, at the zone-boundary point k = (0, 1, 0). Here k is in the reciprocal axes of the conventional cell."], "on_the_method": {"known_error": "On compounds with a large volume per atom in our tests, it missed measured formation enthalpies by 0.06 eV per atom and volumes by 1.7% on average. Its competing phases and elements may have used any of our builds. Put on one zero, their energies agreed within 0.13 meV per atom in nine of ten, but about one magnetic run in fifty ended in another state."}}, "run_times": {"relaxation_and_ground_state": ["The learned potential PET-MAD, first guess at the structure, which DFT may not use (8 atoms): 15 s on 4 vCPUs (AMD EPYC).", "r²SCAN+rVV10 single point, 2 runs (8 atoms): 9 s (36 k-points, spin-polarised) and 9 s (160 k-points) on 4 vCPUs (AMD EPYC).", "r²SCAN+rVV10 relaxation (8 atoms, 36 k-points, 7 steps): 11 s on 4 vCPUs (AMD EPYC).", "r²SCAN+rVV10 single point with band energies (8 atoms, 40 k-points, bands at 85 k-points): 9 s on 16 vCPUs (Intel Xeon).", "r²SCAN+rVV10 single point with band energies, 2 runs (8 atoms, 40 k-points): 6 s (bands at 20 k-points) and 13 s (bands at 33 k-points) on 4 vCPUs (AMD EPYC).", "Together these used 6.6 vCPU-minutes."]}}